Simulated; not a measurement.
{"series": "Core levels of the products of the adsorption of O3 on bare silicides and aluminides", "what_changes": "the compound", "about": "These values are gathered from the members' own records, and the series may have further members that aren't given here. A pair of members is compared in the methods that have both. The methods disagree on it if two put it in opposite orders, each by more than any stated margin, and it's otherwise too close to tell if one is within that margin. Signs are counted likewise. A percentage is null where the mean size is within the margin. Agreement between methods doesn't show that they're right.", "quantities": [{"quantity": "O 1s binding energy from the Fermi level, in eV", "methods_and_checks": ["Plane-wave PAW DFT in VASP 6.6.1, as the difference of total energies with and without a core hole, corrected on a surface for the hole's periodic images. Each functional takes the same structure, which r²SCAN+rVV10 in our DFT code relaxed, mostly from a learned potential's proposal. Each element's binding energies are tied to one measured line, so the functionals' agreement on their size shows little, and it's their changes between members that test them. The runs have a frozen core, and on our test molecules r²SCAN's 2p shifts of Al, Si, P and S were on average 6 to 7% larger than all-electron PySCF's, by up to 0.6 eV, and some metals' were off by as large a share or more. A small shift whose initial- and final-state parts nearly cancel can be off by a larger one. A member with unlike atoms of an element gives the sort that its note names. Unless the quantity names an element, that atom can be of another element from one member to the next, as the one that binds comes first. Outside metals each face has its own zero, its vacuum level, so a change of binding energy between faces includes that of their potentials, and spectra wouldn't show it as it stands. Members can differ in their site and coverage, and their own records have the known errors."], "members": [{"member": "bare C54-TiSi₂(001)", "note": "1s of O, bonded to 2 Si and Ti of the surface; its sort is unchecked against measurements", "r²SCAN": 531.66, "RPBE": 531.56, "PBEsol": 531.75}, {"member": "bare CoSi₂(111), ending in a Si–Co–Si trilayer", "note": "1s of O, bonded to 3 Si of the surface; its sort is unchecked against measurements", "r²SCAN": 531.29, "RPBE": 531.24, "PBEsol": 531.46}, {"member": "bare NiSi(010), in the setting Pnma, whose b is the shortest axis", "note": "1s of O, bonded to Si and 2 Ni of the surface; its sort is unchecked against measurements", "r²SCAN": 530.29, "RPBE": 530.32, "PBEsol": 530.52}, {"member": "bare NiAl(110)", "note": "1s of O, bonded to 2 Al and Ni of the surface; its sort is unchecked against measurements", "r²SCAN": 529.57, "RPBE": 529.61, "PBEsol": 529.79}, {"member": "bare RuAl(110)", "note": "1s of O, bonded to Al and 2 Ru of the surface; its sort is unchecked against measurements", "r²SCAN": 529.68, "RPBE": 529.78, "PBEsol": 530.0}], "agreement": {"margin": 0.1, "all methods": {"on_each_member's_sign": {"agree": 5, "disagree": 0}, "on_each_pair's_order": {"agree": 10, "disagree": 0}}, "RPBE against r²SCAN": {"on_each_member's_sign": {"agree": 5, "disagree": 0}, "on_each_pair's_order": {"agree": 10, "disagree": 0}, "mean_difference": 0.004, "mean_absolute_difference_as_percent_of_the_mean_size": 0.0, "mean_absolute_difference_in_changes_between_members_as_percent_of_their_mean_size": 8.5}, "PBEsol against r²SCAN": {"on_each_member's_sign": {"agree": 5, "disagree": 0}, "on_each_pair's_order": {"agree": 10, "disagree": 0}, "mean_difference": 0.206, "mean_absolute_difference_as_percent_of_the_mean_size": 0.0, "mean_absolute_difference_in_changes_between_members_as_percent_of_their_mean_size": 9.0}}}, {"quantity": "shift from free O3's O bonded to O, in eV", "methods_and_checks": ["Plane-wave PAW DFT in VASP 6.6.1, as the difference of total energies with and without a core hole, corrected on a surface for the hole's periodic images. Each functional takes the same structure, which r²SCAN+rVV10 in our DFT code relaxed, mostly from a learned potential's proposal. Each element's binding energies are tied to one measured line, so the functionals' agreement on their size shows little, and it's their changes between members that test them. The runs have a frozen core, and on our test molecules r²SCAN's 2p shifts of Al, Si, P and S were on average 6 to 7% larger than all-electron PySCF's, by up to 0.6 eV, and some metals' were off by as large a share or more. A small shift whose initial- and final-state parts nearly cancel can be off by a larger one. A member with unlike atoms of an element gives the sort that its note names. Unless the quantity names an element, that atom can be of another element from one member to the next, as the one that binds comes first. Outside metals each face has its own zero, its vacuum level, so a change of binding energy between faces includes that of their potentials, and spectra wouldn't show it as it stands. Members can differ in their site and coverage, and their own records have the known errors."], "members": [{"member": "bare C54-TiSi₂(001)", "note": "1s of O, bonded to 2 Si and Ti of the surface; counted from free O3's O bonded to O; its sort is unchecked against measurements", "r²SCAN": -6.33, "RPBE": -6.36, "PBEsol": -6.18}, {"member": "bare CoSi₂(111), ending in a Si–Co–Si trilayer", "note": "1s of O, bonded to 3 Si of the surface; counted from free O3's O bonded to O; its sort is unchecked against measurements", "r²SCAN": -5.17, "RPBE": -5.28, "PBEsol": -5.12}, {"member": "bare NiSi(010), in the setting Pnma, whose b is the shortest axis", "note": "1s of O, bonded to Si and 2 Ni of the surface; counted from free O3's O bonded to O; its sort is unchecked against measurements", "r²SCAN": -6.74, "RPBE": -6.72, "PBEsol": -6.53}, {"member": "bare NiAl(110)", "note": "1s of O, bonded to 2 Al and Ni of the surface; counted from free O3's O bonded to O; its sort is unchecked against measurements", "r²SCAN": -7.35, "RPBE": -7.35, "PBEsol": -7.18}, {"member": "bare RuAl(110)", "note": "1s of O, bonded to Al and 2 Ru of the surface; counted from free O3's O bonded to O; its sort is unchecked against measurements", "r²SCAN": -7.33, "RPBE": -7.22, "PBEsol": -6.98}], "agreement": {"margin": 0.1, "all methods": {"on_each_member's_sign": {"agree": 5, "disagree": 0}, "on_each_pair's_order": {"agree": 9, "disagree": 0, "too_close_to_tell": 1}}, "RPBE against r²SCAN": {"on_each_member's_sign": {"agree": 5, "disagree": 0}, "on_each_pair's_order": {"agree": 9, "disagree": 0, "too_close_to_tell": 1}, "mean_difference": -0.002, "mean_absolute_difference_as_percent_of_the_mean_size": 0.8, "mean_absolute_difference_in_changes_between_members_as_percent_of_their_mean_size": 9.1}, "PBEsol against r²SCAN": {"on_each_member's_sign": {"agree": 5, "disagree": 0}, "on_each_pair's_order": {"agree": 9, "disagree": 0, "too_close_to_tell": 1}, "mean_difference": 0.186, "mean_absolute_difference_as_percent_of_the_mean_size": 2.8, "mean_absolute_difference_in_changes_between_members_as_percent_of_their_mean_size": 12.3}}}, {"quantity": "shift from the substrate's own line, of a surface atom that the species has changed, in eV", "methods_and_checks": ["Plane-wave PAW DFT in VASP 6.6.1, as the difference of total energies with and without a core hole, corrected on a surface for the hole's periodic images. Each functional takes the same structure, which r²SCAN+rVV10 in our DFT code relaxed, mostly from a learned potential's proposal. Each element's binding energies are tied to one measured line, so the functionals' agreement on their size shows little, and it's their changes between members that test them. The runs have a frozen core, and on our test molecules r²SCAN's 2p shifts of Al, Si, P and S were on average 6 to 7% larger than all-electron PySCF's, by up to 0.6 eV, and some metals' were off by as large a share or more. A small shift whose initial- and final-state parts nearly cancel can be off by a larger one. A member with unlike atoms of an element gives the sort that its note names. Unless the quantity names an element, that atom can be of another element from one member to the next, as the one that binds comes first. Outside metals each face has its own zero, its vacuum level, so a change of binding energy between faces includes that of their potentials, and spectra wouldn't show it as it stands. Members can differ in their site and coverage, and their own records have the known errors."], "members": [{"member": "bare C54-TiSi₂(001)", "note": "2p3/2 of surface Si bonded to Si, and to 3 O of the species; its sort is unchecked against measurements", "r²SCAN": 2.13, "RPBE": 1.96, "PBEsol": 1.92}, {"member": "bare CoSi₂(111), ending in a Si–Co–Si trilayer", "note": "2p3/2 of surface Si bonded to Co and Si, and to 2 O of the species; its sort is unchecked against measurements", "r²SCAN": 1.07, "RPBE": 0.94, "PBEsol": 0.96}, {"member": "bare NiSi(010), in the setting Pnma, whose b is the shortest axis", "note": "2p3/2 of surface Si bonded to 2 Ni and Si, and to 2 O of the species; its sort is unchecked against measurements", "r²SCAN": 1.13, "RPBE": 1.01, "PBEsol": 0.98}, {"member": "bare NiAl(110)", "note": "2p3/2 of surface Ni bonded to 6 Al and 4 Ni, and to O of the species; its sort is unchecked against measurements", "r²SCAN": -0.33, "RPBE": -0.35, "PBEsol": -0.35}, {"member": "bare RuAl(110)", "note": "3d5/2 of surface Ru bonded to 6 Al and 4 Ru, and to O of the species; its sort is unchecked against measurements", "r²SCAN": 0.35, "RPBE": 0.31, "PBEsol": 0.31}], "agreement": {"margin": 0.1, "all methods": {"on_each_member's_sign": {"agree": 5, "disagree": 0}, "on_each_pair's_order": {"agree": 9, "disagree": 0, "too_close_to_tell": 1}}, "RPBE against r²SCAN": {"on_each_member's_sign": {"agree": 5, "disagree": 0}, "on_each_pair's_order": {"agree": 9, "disagree": 0, "too_close_to_tell": 1}, "mean_difference": -0.096, "mean_absolute_difference_as_percent_of_the_mean_size": 9.6, "mean_absolute_difference_in_changes_between_members_as_percent_of_their_mean_size": 6.8}, "PBEsol against r²SCAN": {"on_each_member's_sign": {"agree": 5, "disagree": 0}, "on_each_pair's_order": {"agree": 9, "disagree": 0, "too_close_to_tell": 1}, "mean_difference": -0.106, "mean_absolute_difference_as_percent_of_the_mean_size": 10.6, "mean_absolute_difference_in_changes_between_members_as_percent_of_their_mean_size": 8.6}}}]}